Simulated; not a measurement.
{"formula": "NaCuHfS3", "space_group": "P2_1/m", "property": "effective masses", "method": {"name": "r²SCAN without spin–orbit coupling or phonons, as the bare bands' conductivity masses, averaged over each edge's carriers at 300 K", "program": "The DFT code and BoltzTraP2 26.3.1"}, "notes": ["A carrier's mass is the harmonic mean over directions.", "The distance to the next band is the least at one k-point, among the states within 0.1 eV of the edge.", "Coordinates of k are in the reciprocal axes of the conventional cell.", "The remaining notes are on the crystal's structure and ground state.", "r²SCAN puts Cu's and Ag's filled d levels too high, so such a compound's gap is typically 0.6 to 1.1 eV too narrow, and can close."], "caution": "Some of these results are doubtful; see the notes after them.", "values": {"electron_mass_mₑ": 0.65, "electron_masses_by_direction_mₑ": {"along b": 0.31, "at 2° from a": 0.75, "at 2° from the normal to the ab plane": 13}, "electron_density_of_states_mass_mₑ": 1.2, "effective_density_of_conduction_states_at_300_K_per_cm3": 3.1e+19, "conduction_bottom_at": "zone-boundary point k = (0, 0, 0.5)", "distance_to_the_next_conduction_band_eV": 0.36, "hole_mass_mₑ": 1.1, "hole_masses_by_direction_mₑ": {"along b": 0.44, "at 2° from [101]": 2.6, "at 7° from [10−1]": 50}, "hole_density_of_states_mass_mₑ": 2.5, "effective_density_of_valence_states_at_300_K_per_cm3": 1e+20, "valence_top_at": "Γ", "distance_to_the_next_valence_band_eV": 0.43}, "structure": {"cell": {"a": 7.603, "b": 3.689, "c": 8.88, "beta": 106.89}, "sites": [["Na", "2e", 0.2314, 0.25, 0.2751], ["Cu", "2e", 0.0833, 0.25, 0.5954], ["Hf", "2e", 0.6876, 0.25, 0.1681], ["S", "2e", 0.0931, 0.25, 0.8547], ["S", "2e", 0.559, 0.25, 0.8568], ["S", "2e", 0.7565, 0.25, 0.4598]], "relaxed_in": "r²SCAN", "starting_structure": "a calculated one from the Alexandria database"}, "ground_state": {"method": "r²SCAN", "program": "dft", "energy_above_hull_meV_per_atom": 0, "magnetic_order": "none"}, "notes_on_the_results": {"notes": ["The gap of these bands, 0.62 eV, is well under HSE06's with spin–orbit coupling, 1.30, so their edges may be other states than the real ones, or have other shapes."], "on_the_method": {"known_error": "These bands' gap is far from HSE06's, which our tests don't cover, and a light band's mass can then be off by a factor of two or more."}}, "run_times": {"this_property": ["r²SCAN single point with band energies, 6 runs (12 atoms, 100 k-points): from 14 s (bands at 72 k-points) to 25 s (bands at 258 k-points) on 16 vCPUs (Intel Xeon), summing to 1.9 min.", "BoltzTraP2, band interpolation and Boltzmann transport (12 atoms, 3 bands, 604 irreducible k-points): 27 s on 4 vCPUs (AMD EPYC).", "Together these used 32 vCPU-minutes."]}}